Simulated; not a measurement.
{"formula": "Pd2Pt5Ag", "space_group": "Pbam", "property": "Bader charges", "method": {"name": "r²SCAN, with Bader's analysis of the density", "program": "our DFT code", "known_error": "In our tests on over 100 crystals, our DFT code's and VASP's mean charges of an element differed by 0.01 e in the median, and by about 0.3 e at most, in perchlorates, where our DFT code's match a calculation with all the electrons."}, "notes": ["A Bader charge is not an oxidation state: in a salt it's usually smaller, and in an alloy it also counts how the atoms share the space.", "Our own script averages the atoms' charges, and gives any maximum of the density on a bond between two like atoms of a non-metal or metalloid to those atoms.", "Electrons between the atoms, as in an electride, count as an atom's unless the density has a maximum there.", "The values leave out spin–orbit coupling."], "structure": {"cell": {"a": 5.584, "b": 11.26, "c": 3.912}, "sites": [["Pd", "4g", 0.2436, 0.3774, 0], ["Pt", "2b", 0, 0, 0.5], ["Pt", "4g", 0.236, 0.1302, 0], ["Pt", "4h", 0.013, 0.7488, 0.5], ["Ag", "2d", 0, 0.5, 0.5]], "relaxed_in": "r²SCAN", "starting_structure": "a calculated one from the Alexandria database"}, "values": {"mean_charges_e": {"Pd": 0.14, "Pt": -0.11, "Ag": 0.27}, "mean_basin_volumes_Å3": {"Pd": 14.0, "Pt": 16.2, "Ag": 13.8}}, "ground_state": {"method": "r²SCAN", "program": "our DFT code", "energy_above_hull_meV_per_atom": 33, "magnetic_order": "none"}, "run_times": {"this_property": ["Our DFT code, r²SCAN single point with Bader charges (16 atoms, 378 k-points): 34 s on 16 vCPUs (Intel Xeon)."]}}